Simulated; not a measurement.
{"step": "Si(CH3)2(N(C(CH3)(NCH3))(CH3))* → Me-amd* + Si(CH3)2*", "abbreviations": {"Me-amd": "N,N'-dimethylacetamidinate, C4H9N2"}, "face": "Ir(111)", "about": "Part of a network of reactions for the thermal atomic layer deposition of Ir on itself. The slab was cut from the crystal at rev-vdW-DF2's lattice (a = 3.859 Å), and is 11.1 Å thick, with its lowest 67% of atoms held. In rev-vdW-DF2's tests of this slab with Cl, CO and an adatom, a finer k-mesh than the energies' moved an energy of adsorption by up to 0.02 eV (1.0%), a wider cell (where the site was the same) by 0.05 eV (2.3%), and more held layers by 0.06 eV (2.9%), where the percentages are of those energies' mean size.", "method": "Plane-wave PAW DFT in our DFT code. rev-vdW-DF2 made the structures and vibrations, from starts that learned potentials proposed, and r²SCAN+rVV10, optB88-vdW and RPBE are single points on those structures. optB88-vdW is close kin to rev-vdW-DF2, so their agreement shows little, and RPBE has no dispersion, so it binds large fragments too weakly. A star marks what is adsorbed. Each fragment is alone in its cell on a clean face, where a film that grows is crowded and rough. Energies are electronic, with no zero-point energy unless they say so. The slab is Ir96, with its lowest 64 atoms held, in a cell of 1.03 nm² by 30 Å, with a dipole correction. Its k-mesh is 2×2 shifted for structures and 3×3 shifted for energies, which are extrapolated from a Gaussian smearing of 0.2 eV. Each energy had a search for lower electronic states. rev-vdW-DF2's also tested for a magnet, and the other methods have spin only where it found one. Wavenumbers are with the slab held still, so by the reduced mass the stretch of a bond to one of its atoms is too low, by up to about half where that atom is much the lighter. Reactants and products are each at their lowest found, and apart, from runs that aren't among those timed here. Atoms count as bonded within 1.22 times the sum of their covalent radii plus 0.1 Å, and hollows of different stacking aren't told apart.", "search": "The learned potential PET-MAD began 18 scans and 40 guesses with the bonds half made, and refined the lowest, which it also tried at 24 other places. Another learned potential climbed from 32 copies of the lowest tops. DFT tried 2 of the lowest paths, and a lower one may exist. Moves between sites and conformers are taken to be faster than the step. One calculator jumped between all these structures, which is the likely cause of any warning on its trajectory's energy.", "known_errors": ["Against 15 barriers of small molecules on Ru, Rh, Ir and NiAl, derived from measurements (three are those of functionals that match molecular beams, one of them RPBE), the mean absolute error was 0.41 eV (46% of the mean size) in rev-vdW-DF2, 0.50 (55%) in r²SCAN+rVV10, 0.35 (39%) in optB88-vdW and 0.16 (18%) in RPBE. On average rev-vdW-DF2 put the 7 from the gas 0.56 eV (77%) too low, the 5 splittings on the surface 0.29 eV (31%) too low and the 3 recombinations 0.28 eV (22%) too high. In rev-vdW-DF2, 29 differences between them of over 0.2 eV (0.87 on average) were 58% off, and 86% had the right sign. So rev-vdW-DF2 missed our pass mark (0.2 eV and 25%, with differences under 50% off and 85% right in sign). RPBE met it. Trends between faces are barely tested. No measured case had a halogen, a precursor or a large ligand, or was on Mo or a silicide.", "A random 162 steps were searched again on PET-MAD alone, about three times as hard and from another seed. In rev-vdW-DF2 its top was over 0.1 eV lower (about 14% of a typical barrier) in 24, and that much higher in 11. Only 10 of the lower ones were converged saddles that lead to the products, and those were at most 0.5 eV lower.", "As a test of the program alone, VASP made r²SCAN+rVV10 single points on the same structures for 1099 steps of smaller fragments without spin. Its barriers differed from our DFT code's by a mean 0.004 eV (0.6% of their mean size), and by at most 0.03."], "outcome": "The top is a saddle that was converged on DFT's forces, with a negative curvature along its mode. DFT relaxations from its two sides gave the structures before and after it. Those could stop at 0.05 eV/Å, so either may be a shelf and no true minimum.", "top_above_the_reactants_eV": {"rev-vdW-DF2": 0.3, "r²SCAN+rVV10": 0.32, "optB88-vdW": 0.32, "RPBE": 0.31, "range": "0.02 eV, 6% of their mean size (0.02 eV without RPBE)"}, "reaction_energy_eV": {"rev-vdW-DF2": -0.42, "r²SCAN+rVV10": -0.45, "optB88-vdW": -0.37, "RPBE": -0.74, "range": "0.37 eV, 75% of their mean size (0.08 eV without RPBE)", "signs": "agree"}, "rates": {"about": "By transition-state theory, at kT/h over the highest in free energy of the top and the two sides, with no tunnelling, diffusion or count of equivalent paths. Where two fragments meet, a constant is per site, and is to be multiplied by both coverages. The adsorbate's atoms vibrate harmonically on a rigid slab, with imaginary modes and those under 50 cm⁻¹ raised to that, which understates the entropy of what is loosely bound.", "°C": [200, 300, 400], "forward": {"rev-vdW-DF2_zero_point_change_to_the_top_eV": -0.04, "rev-vdW-DF2_prefactor_over_the_top_at_300_°C_per_s": "1.0e+13", "log10_rate_constant_per_s": {"rev-vdW-DF2": [10.2, 10.7, 11.1], "r²SCAN+rVV10": [10.0, 10.5, 10.9], "optB88-vdW": [10.0, 10.6, 11.0], "RPBE": [10.1, 10.6, 11.0], "range": [0.2, 0.2, 0.2], "range_without_RPBE": [0.2, 0.2, 0.2]}}, "backward": {"rev-vdW-DF2_zero_point_change_to_the_top_eV": 0.02, "rev-vdW-DF2_prefactor_over_the_top_at_300_°C_per_s": "2.3e+11", "log10_rate_constant_per_s": {"rev-vdW-DF2": [3.4, 4.8, 5.7], "r²SCAN+rVV10": [2.9, 4.4, 5.4], "optB88-vdW": [3.7, 5.0, 6.0], "RPBE": [0.0, 1.9, 3.3], "range": [3.7, 3.1, 2.7], "range_without_RPBE": [0.8, 0.6, 0.6]}}}, "in_rev-vdW-DF2": {"apart": {"Si(CH3)2(N(C(CH3)(NCH3))(CH3))*": "N to 1 Ir (×2); Si to 2 Ir", "Me-amd*": "N to 1 Ir (×2)", "Si(CH3)2*": "Si to 2 Ir"}, "along_the_path": {"before": {"eV_against_the_top_on_the_structures_mesh": -0.29, "parting_N11–Si16_Å": 1.96, "bonded": "N to 1 Ir (×2); Si to 2 Ir"}, "top": {"eV_against_the_top_on_the_structures_mesh": 0.0, "parting_N11–Si16_Å": 2.43, "bonded": "N to 1 Ir (×2); Si to 2 Ir"}, "after": {"eV_against_the_top_on_the_structures_mesh": -0.29, "parting_N11–Si16_Å": 3.25, "bonded": "N to 1 Ir; N to 2 Ir; Si to 2 Ir"}}, "at_the_top": {"bonds_to_the_slab_Å": {"N5–Ir(s)": [2.07], "N11–Ir(s)": [2.12], "Si16–Ir(s)": [2.33, 2.49]}, "own_bonds_Å": {"C1–N5": 1.46, "N5–C6": 1.32, "C6–C7": 1.51, "C6–N11": 1.36, "N11–C12": 1.47, "Si16–C17": 1.89, "Si16–C21": 1.89}, "bader_charge_e": 0.62, "bader_charges_e": {"C1": 0.32, "N5": -1.07, "C6": 1.01, "C7": 0.02, "N11": -1.07, "C12": 0.3, "Si16": 2.21, "C17": -0.69, "C21": -0.7}, "work_function_eV": {"clean": 5.75, "with_it": 3.91}, "d_band_centre_of_the_bonded_atoms_when_clean_eV": -2.13, "largest_move_of_a_slab_atom_Å": 0.3, "wavenumbers_cm-1": "48i 57 76 109 125 132 151 157 165 174 181 187 212 231 247 268 269 292 319 345 395 455 525 537 624 638 644 713 726 757 811 826 959 998 1015 1074 1077 1094 1122 1130 1215 1225 1330 1355 1368 1378 1381 1387 1395 1398 1403 1414 1421 1434 1443 1458 1509 2885 2915 2917 2918 2928 2954 2981 2990 2993 2997 2998 3007 3011 3014 3082", "structure_Å": "C1 0.00 0.00 2.91; H2 -0.98 0.16 2.42; H3 0.21 -1.08 2.86; H4 -0.09 0.33 3.95; N5 1.01 0.76 2.17; C6 2.00 1.33 2.84; C7 2.38 0.86 4.22; H8 1.84 -0.06 4.49; H9 3.45 0.63 4.24; H10 2.19 1.62 4.99; N11 2.72 2.35 2.29; C12 3.99 2.69 2.95; H13 4.41 3.58 2.46; H14 3.85 2.93 4.02; H15 4.72 1.87 2.84; Si16 1.39 4.38 2.10; C17 2.46 5.38 3.30; H18 3.43 5.68 2.88; H19 1.89 6.30 3.49; H20 2.61 4.87 4.27; C21 -0.02 3.73 3.19; H22 -0.65 2.97 2.71; H23 0.37 3.33 4.14; H24 -0.66 4.60 3.41; Ir(s) 0.97 0.65 0.10; Ir(s) 2.39 2.99 0.30; Ir(s) 0.97 5.42 0.06"}}, "run_times": ["a search for a fragment's poses with the learned potential PET-MAD (120 atoms): 848 s on 16 vCPUs (AMD EPYC).", "a search for a step's saddles with the learned potential PET-MAD (120 atoms): 1,660 s on 16 vCPUs (AMD EPYC).", "rev-vdW-DF2 search for a saddle and its ends in our DFT code, with the learned potential PET-MAD choosing the steps (120 atoms): 2,157 s on 16 vCPUs (Intel Xeon).", "rev-vdW-DF2 relaxation of a slab in our DFT code (96 atoms): 58 s on 16 vCPUs (AMD EPYC).", "rev-vdW-DF2 single point on a slab in our DFT code, with a search for lower electronic states, 3 runs (96 to 120 atoms): 37 to 1,031 s each on 16 vCPUs (AMD EPYC, Intel Xeon).", "r²SCAN+rVV10 single point on a slab in our DFT code, with a search for lower electronic states, 2 runs (96 to 120 atoms): 276 to 333 s each on 16 vCPUs (AMD EPYC).", "optB88-vdW single point on a slab in our DFT code, with a search for lower electronic states, 2 runs (96 to 120 atoms): 70 to 85 s each on 16 vCPUs (AMD EPYC).", "RPBE single point on a slab in our DFT code, with a search for lower electronic states, 2 runs (96 to 120 atoms): 52 to 77 s each on 16 vCPUs (AMD EPYC).", "searches for saddles and their ends with a learned potential, and not DFT (120 atoms): 25 s on one shared H100.", "rev-vdW-DF2 force constants of an adsorbate by finite differences in our DFT code, 4 runs (120 atoms): 1,263 to 4,101 s each on 16 vCPUs (AMD EPYC, Intel Xeon)."]}